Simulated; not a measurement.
{"formula": "Ca2PdCu3As4", "space_group": "P-4m2", "property": "electric field gradients and quadrupole couplings", "method": {"name": "r²SCAN", "program": "dft", "known_error": "In our tests on 74 crystals, 83 quadrupole couplings of various elements lay typically 10% from the measured ones, and within 25% four times in five, though small ones can be far off."}, "notes": ["The gradients are for atoms at rest. Vzz is the tensor's principal value of largest size. A coupling is the size of eQVzz/h, for the isotope's tabulated quadrupole moment Q (Stone, IAEA, INDC(NDS)-0833, 2021). A site's number counts its element's sites in the structure's order."], "caution": "Some of these results are doubtful; see the notes after them.", "values": {"sites": {"Ca": {"Vzz_1e21_V_per_m2": 0.37, "asymmetry": 0.83, "isotope": "43Ca", "quadrupole_coupling_size_MHz": 0.365, "highest_NQR_line_MHz": 0.073}, "Pd": {"Vzz_1e21_V_per_m2": null}, "Cu1": {"Vzz_1e21_V_per_m2": 0.9, "asymmetry": 0.0, "Vzz_axis": "along c", "isotope": "63Cu", "quadrupole_coupling_size_MHz": 4.79, "highest_NQR_line_MHz": 2.39}, "Cu2": {"Vzz_1e21_V_per_m2": -2.38, "asymmetry": 0.1, "Vzz_axis": "along c (towards a neighbouring As)", "isotope": "63Cu", "quadrupole_coupling_size_MHz": 12.7, "highest_NQR_line_MHz": 6.34}, "As1": {"Vzz_1e21_V_per_m2": -17.2, "asymmetry": 0.0, "isotope": "75As", "quadrupole_coupling_size_MHz": 129, "highest_NQR_line_MHz": 64.6}, "As2": {"Vzz_1e21_V_per_m2": -16.3, "asymmetry": 0.0, "isotope": "75As", "quadrupole_coupling_size_MHz": 123, "highest_NQR_line_MHz": 61.4}, "As3": {"Vzz_1e21_V_per_m2": 2.23, "asymmetry": 0.91, "isotope": "75As", "quadrupole_coupling_size_MHz": 16.8, "highest_NQR_line_MHz": 9.48}}}, "structure": {"cell": {"a": 4.23, "c": 10.04}, "sites": [["Ca", "2g", 0, 0.5, 0.2475], ["Pd", "1a", 0, 0, 0], ["Cu", "1b", 0.5, 0.5, 0], ["Cu", "2g", 0, 0.5, 0.6276], ["As", "1c", 0.5, 0.5, 0.5], ["As", "1d", 0, 0, 0.5], ["As", "2g", 0, 0.5, 0.8622]], "relaxed_in": "r²SCAN", "starting_structure": "a calculated one from the Alexandria database"}, "ground_state": {"method": "r²SCAN", "program": "dft", "energy_above_hull_meV_per_atom": 63, "magnetic_order": "none"}, "notes_on_the_results": {"notes": ["In 10²¹ V/m², Vzz comes out as +2.07 (asymmetry 0.00) at Pd. That isn't given as a value, since it's what is left of large parts that cancel, on which our codes have disagreed.", "By Löwdin's projections, Cu1's d orbitals hold 9.75 electrons, and dxy + dx²−y² − (dxz + dyz)/2 − dz² is +0.02, with z along the axis of Vzz; Cu2's d orbitals hold 9.69 electrons, and dxy + dx²−y² − (dxz + dyz)/2 − dz² is 0.00, with z along the axis of Vzz. These counts move charge from anions to cations, so they compare only between sites with like neighbours, and to about 0.03 electron. A positive imbalance makes Vzz more positive, but uneven p orbitals, which aren't counted, often outweigh it.", "At Ca, As1, As2 and As3, a coarser mesh of k-points may change the gradient by up to a quarter, or by 0.04 × 10²¹ V/m² where it is small.", "Where the asymmetry is near 1, Vzz's sign and axis say little."]}, "run_times": {"this_property": ["r²SCAN single point with electric field gradients (10 atoms, 2,250 k-points): 37 s on 16 vCPUs (AMD EPYC).", "r²SCAN single point with electric field gradients (10 atoms, 1,024 k-points): 66 s on 4 vCPUs (AMD EPYC).", "r²SCAN single point (10 atoms, 486 k-points): 62 s on 4 vCPUs (AMD EPYC).", "Together these used 18 vCPU-minutes."]}}